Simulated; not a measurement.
{"formula": "Ag6AuGe", "space_group": "Amm2", "property": "electric field gradients and quadrupole couplings", "method": {"name": "r²SCAN", "program": "dft", "known_error": "These runs use's own PAW data, which differ from the ground state's."}, "notes": ["The gradients are for atoms at rest. Vzz is the tensor's principal value of largest size. A coupling is the size of eQVzz/h, for the isotope's tabulated quadrupole moment Q (Stone, IAEA, INDC(NDS)-0833, 2021). A site's number counts its element's sites in the structure's order.", "Spin–orbit coupling is left out, which can move the gradients at and beside Au. In our tests it moved some heavy elements' by next to nothing, and Bi's in Bi₂Se₃ by over half."], "caution": "Some of these results are doubtful; see the notes after them.", "structure": {"cell": {"a": 4.755, "b": 5.787, "c": 10.07}, "sites": [["Ag", "2a", 0, 0, 0], ["Ag", "2b", 0.5, 0, 0.1639], ["Ag", "4d", 0, 0.2481, 0.2516], ["Ag", "4e", 0.5, 0.2497, 0.9136], ["Au", "2a", 0, 0, 0.5034], ["Ge", "2b", 0.5, 0, 0.6636]], "relaxed_in": "r²SCAN", "starting_structure": "a calculated one from the Alexandria database"}, "values": {"sites": {"Ag1": {"Vzz_1e21_V_per_m2": 1.92, "asymmetry": 0.92}, "Ag2": {"Vzz_1e21_V_per_m2": -1.49, "asymmetry": 0.14}, "Ag3": {"Vzz_1e21_V_per_m2": -2.89, "asymmetry": 0.26}, "Ag4": {"Vzz_1e21_V_per_m2": 1.48, "asymmetry": 0.32}, "Au": {"Vzz_1e21_V_per_m2": -3.45, "asymmetry": 0.49, "Vzz_axis": "along c", "isotope": "197Au", "quadrupole_coupling_size_MHz": 45.7, "highest_NQR_line_MHz": 23.7}, "Ge": {"Vzz_1e21_V_per_m2": 1.45, "asymmetry": 0.46, "isotope": "73Ge", "quadrupole_coupling_size_MHz": 6.89, "highest_NQR_line_MHz": 1.13}}}, "ground_state": {"method": "r²SCAN", "program": "dft", "energy_above_hull_meV_per_atom": 74, "magnetic_order": "none"}, "notes_on_the_results": {"notes": ["By Löwdin's projections in the DFT code, Au's d orbitals hold 9.76 electrons, and dxy + dx²−y² − (dxz + dyz)/2 − dz² is 0.00, with z along the axis of Vzz. These counts move charge from anions to cations, so they compare only between sites with like neighbours, and to about 0.03 electron. A positive imbalance makes Vzz more positive, but uneven p orbitals, which aren't counted, often outweigh it.", "The gradient at Au is less sure than the known error says. Those of linear gold(I) were 11 to 38% too small, and those of square-planar gold(III) up to 1.9 mm/s off, most of all where the measured one is near zero.", "At Ag1, Ag2, Ag3, Ag4 and Ge, a coarser mesh of k-points may change the gradient by up to a quarter, or by 0.04 × 10²¹ V/m² where it is small.", "Where the asymmetry is near 1, Vzz's sign and axis say little."]}, "run_times": {"this_property": ["r²SCAN single point with electric field gradients (8 atoms, 2,880 k-points): 2.6 min on 4 vCPUs (Intel Xeon).", "r²SCAN single point with electric field gradients on a coarser k-mesh as a check (8 atoms, 1,344 k-points): 2.0 min on 4 vCPUs (Intel Xeon).", "r²SCAN single point (8 atoms, 672 k-points): 52 s on 4 vCPUs (AMD EPYC).", "Together these used 22 vCPU-minutes."]}}